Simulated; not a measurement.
{"formula": "C4H6O7Sr", "space_group": "P2_1", "property": "surface energy and band edges", "of": {"face": "(0 0 1)", "termination": "H (out of HO), with half a plane of O at 0.43 Å, H at 0.99 Å, Sr at 2.17 Å, half a plane of O at 2.37 Å, O (out of HO) at 2.70 Å and O at 2.82 Å beneath it as cut"}, "method": {"name": "r²SCAN+rVV10 on a slab, with HSE06 for the band edges that are marked so", "program": "dft", "known_error": "In our tests on ten faces, ionisation energies were on average 0.4 eV off in HSE06 and 0.8 in r²SCAN, and up to 1.1 and 1.7 too low (MgO), and seven faces' affinities 0.3 and 0.4 eV off on average, and up to 0.9 and 1.2; the surface energy is untested."}, "notes": ["The band edges are the crystal's own, and leave out the face's states in the gap.", "The cut isn't flat, but goes round some atoms.", "The cut breaks 8.7 Sr–O (2.57 to 2.75 Å) bonds per nm², for the two new faces together.", "The slab is bare and stoichiometric. A learned potential (PET-OMat) chose its cut and starting positions, from which r²SCAN+rVV10 relaxed it, with its middle held. A reconstruction may have been missed.", "The remaining notes are on the crystal's structure and ground state.", "The gap in r²SCAN+rVV10 is typically 20 to 30% too narrow, by our tests."], "caution": "The crystal's structure or ground state is in some doubt; see the notes after the results.", "structure": {"cell": {"a": 6.537, "b": 7.041, "c": 7.748, "beta": 98.17}, "sites": [["Sr", "2a", 0.1062, -0.0011, 0.105], ["H", "2a", 0.0925, 0.1452, 0.4608], ["H", "2a", 0.2144, 0.7451, 0.5362], ["H", "2a", 0.3578, 0.1602, 0.8221], ["H", "2a", 0.3786, 0.2106, 0.4096], ["H", "2a", 0.438, 0.5292, 0.4045], ["H", "2a", 0.5049, 0.0348, 0.9515], ["C", "2a", 0.1465, 0.4929, 0.2514], ["C", "2a", 0.2066, 0.5937, 0.5674], ["C", "2a", 0.2865, 0.4753, 0.4263], ["C", "2a", 0.3512, 0.5556, 0.7373], ["O", "2a", 0.0011, 0.5399, 0.5819], ["O", "2a", 0.0781, 0.344, 0.1744], ["O", "2a", 0.1106, 0.6571, 0.1895], ["O", "2a", 0.2788, 0.4987, 0.8693], ["O", "2a", 0.3043, 0.2867, 0.49], ["O", "2a", 0.3698, 0.0371, 0.8778], ["O", "2a", 0.4583, 0.0803, 0.2676]], "relaxed_in": "r²SCAN+rVV10", "starting_structure": "a measured one from the Crystallography Open Database", "slab": {"atoms": 108, "thickness_A": 23.0, "surface_cell": {"a": 6.54, "b": 7.04, "gamma": 90.0}}}, "values": {"surface_energy_J_per_m2": 0.44, "ionisation_energy_eV": 5.8, "electron_affinity_eV": 0.6, "ionisation_energy_hse06_eV": 6.63, "electron_affinity_hse06_eV": 0.11, "filled_surface_states_above_valence_top_eV": 0.24, "tensile_surface_stress_averaged_over_directions_N_per_m": 0.1, "outer_atoms_move_out_from_slab_middle_A": {"H": 0.03}}, "ground_state": {"method": "r²SCAN+rVV10", "program": "dft", "energy_above_hull_meV_per_atom": 120, "magnetic_order": "none"}, "notes_on_the_results": {"notes": ["The remaining notes are on the crystal's structure and ground state.", "Learned potentials relaxed some other structures of this formula and put them higher, and DFT didn't calculate them, so one may still be lower."]}, "run_times": {"this_property": ["The learned potential PET-OMat, first guess at the structure, which DFT may not use (36 atoms): 21 s on 4 vCPUs (AMD EPYC).", "The learned potential PET-OMat, screening and relaxations of candidate slabs, 5 runs: from 4.2 min (at most 128 atoms, 1 face) to 18 min (at most 128 atoms, 10 faces) on 16 vCPUs (AMD EPYC), summing to 39 min.", "r²SCAN+rVV10 single point, 14 runs: from 8 s (36 atoms, 36 k-points) to 90 s (108 atoms, 12 k-points, cell with vacuum) on 16 vCPUs (AMD EPYC), summing to 5.9 min.", "r²SCAN+rVV10 relaxation in a fixed cell, 6 runs (cell with vacuum): from 52 s (72 atoms, 6 k-points, 12 steps) to 84 s (108 atoms, 6 k-points, 17 steps) on 16 vCPUs (AMD EPYC), summing to 6.9 min.", "r²SCAN+rVV10 single point with band energies, 4 runs: from 6 s (36 atoms, 3×3×3 k-mesh, bands at 1 k-point) to 62 s (108 atoms, 12 k-points, bands at 16 k-points, cell with vacuum) on 16 vCPUs (AMD EPYC), summing to 2.9 min.", "r²SCAN+rVV10 single point with band energies (36 atoms, 24 k-points, bands at 1 k-point): 18 s on 4 vCPUs (AMD EPYC).", "HSE06 single point with band energies (36 atoms, 3×3×3 k-mesh, bands at 4 k-points): 20 s on 16 vCPUs (AMD EPYC).", "HSE06 single point, 3 runs (72 atoms, 4 k-points, cell with vacuum): 45 to 63 s each on 16 vCPUs (AMD EPYC), summing to 2.8 min.", "Together these used 15 vCPU-hours.", "These runs were for 4 cuts of its faces together."]}}